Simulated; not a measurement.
{"formula": "Ca4Sb2Te", "space_group": "I-42d", "property": "electronic permittivity and Born charges", "method": {"name": "HSE06 perturbation theory, with the ions held, on the structure from r²SCAN+rVV10", "program": "dft", "known_error": "In our tests of HSE06 on 19 crystals without moments, the electronic permittivity was typically 2% from the measured one, and at worst 35% too low."}, "notes": ["The indices and the reflectance, at normal incidence, hold well below the gap and above the vibrations, and the polarisability is by Clausius and Mossotti's relation. A single permittivity is a mean over directions, and the single index and the reflectance follow from the mean electronic permittivity. The principal indices are listed lowest first, and the birefringence is their spread.", "Tensors have x along a and y in the plane of a and b, and a Born tensor is that of the atom at its site's listed position, with a row for each direction of the field.", "The structure's stability wasn't tested in HSE06.", "The values leave out spin–orbit coupling.", "The remaining notes are on the crystal's structure and ground state.", "The gap in r²SCAN+rVV10 is typically 20 to 30% too narrow, by our tests.", "With spin–orbit coupling a gap in r²SCAN+rVV10 is usually too narrow, so it needn't be nearer the real one than the gap without."], "caution": "Some of these results are doubtful; see the notes after them.", "values": {"electronic_permittivity": 8.54, "refractive_index": 2.92, "principal_refractive_indices": [2.915, 2.915, 2.937], "birefringence": 0.022, "reflectance_below_the_gap": 0.24, "electronic_polarisability_Å3_per_formula_unit": 35.9, "electronic_permittivity_tensor": [[8.5, 0, 0], [0, 8.5, 0], [0, 0, 8.63]], "born_charges_e": [{"site": "Ca", "mean": 2.26, "tensor": [[2.33, -0.2, -0.21], [-0.16, 2.16, 0.12], [-0.16, 0.12, 2.3]]}, {"site": "Sb", "mean": -3.16, "tensor": [[-3.1, 0, 0], [0, -3.19, 0.14], [0, 0.08, -3.19]]}, {"site": "Te", "mean": -2.75, "tensor": [[-2.7, -0.06, 0], [0.06, -2.7, 0], [0, 0, -2.83]]}]}, "structure": {"cell": {"a": 9.439, "c": 9.434}, "sites": [["Ca", "16e", 0.0753, 0.1745, 0.3075], ["Sb", "8d", 0.3686, 0.25, 0.125], ["Te", "4a", 0, 0, 0]], "relaxed_in": "r²SCAN+rVV10", "starting_structure": "a calculated one from the Alexandria database"}, "ground_state": {"method": "r²SCAN+rVV10", "program": "dft", "energy_above_hull_meV_per_atom": 0, "magnetic_order": "none"}, "notes_on_the_results": {"notes": ["Those differ slightly, which adds to the error of any difference between the runs, and can by itself fail a check.", "The field's first k-mesh was too coarse, so HSE06's response is from a finer one."]}, "run_times": {"this_property": ["HSE06 single point (14 atoms, 16 k-points): 26 s on 16 vCPUs (AMD EPYC).", "HSE06 DFPT permittivity and Born charges with their ground state (14 atoms, 16 k-points): 9.3 min on 32 vCPUs (AMD EPYC).", "r²SCAN DFPT permittivity and Born charges with their ground state (14 atoms, 16 k-points): 3.5 min on 4 vCPUs (AMD EPYC).", "r²SCAN DFPT permittivity and Born charges with their ground state (14 atoms, 32 k-points, further k-points of its own for the field's response): 23 s on 16 vCPUs (AMD EPYC).", "HSE06 DFPT permittivity and Born charges with their ground state (14 atoms, 45 k-points, further k-points of its own for the field's response): 2.1 min on 32 vCPUs (AMD EPYC).", "Together these used 6.5 vCPU-hours."]}}